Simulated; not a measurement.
{"formula": "Ca2Zn12Al5", "space_group": "R-3m", "property": "orbital make-up of the electronic states", "method": {"name": "r²SCAN, with Löwdin's projections of the states", "program": "our DFT code", "known_error": "In our tests on 61 crystals, our DFT code and VASP agreed within 0.05 eV on a centre and 1 point on a share nine times in ten, but another choice of orbitals often changes a share by 10 to 60% of itself, and typically moves a centre by 0.1 eV, or by 0.3 for an early metal's d and 0.7 for a metal's p."}, "notes": ["Our DFT code projects the states on free atoms' orbitals, made orthogonal by Löwdin's method, and our own script averages over energy, so counts and shares are approximate.", "A shell's centre is the mean energy of the middle 80% of its filled states, over all its element's atoms, and its marks are the means around their 10% and 90% points. Its count includes its share of the bonds, so a formally empty shell has one too.", "In our tests against measurement (in arXiv:1505.05245 and arXiv:2007.11150), r²SCAN put the d states of Zn and Cd 1.6 to 3.2 eV too high.", "Energies are from the Fermi level, and states are counted down to −17 eV. A shell may have gaps between its marks, so its centre is a mean and needn't be a level. Weight in a distant band can pull a mark far out, and the centre too.", "Densities of states are of both spins, and are converged to about 5%, except beside narrow peaks and in dips. Those at the Fermi level are averaged over about 0.1 eV, so beside a steep edge they take in its tail.", "The empty d shell of Ca is projected on for the shares, and not for the counts.", "The d shell of Ca is wide enough to take in part of the neighbours' states, so its weight at the Fermi level can be too high."], "caution": "Some of these results are doubtful; see the notes after them.", "structure": {"cell": {"a": 9.04, "c": 13.188}, "sites": [["Ca", "6c", 0, 0, 0.3369], ["Zn", "18f", 0.2993, 0, 0], ["Zn", "18h", 0.1628, 0.8372, 0.4878], ["Al", "6c", 0, 0, 0.0989], ["Al", "9d", 0.5, 0, 0.5]], "relaxed_in": "r²SCAN", "starting_structure": "a calculated one from the Alexandria database"}, "values": {"filled_shells": {"Zn 3d": {"electrons_per_atom": 10.0, "centre_eV": -8.07, "lower_mark_eV": -8.6, "upper_mark_eV": -7.6}, "Al 3p": {"electrons_per_atom": 3.1, "centre_eV": -4.38, "lower_mark_eV": -8.8, "upper_mark_eV": -1.2}}, "states_at_the_fermi_level_per_eV_per_atom": 0.23, "mean_states_per_eV_per_atom_in_ranges_from_the_fermi_level": {"−1.5 to 0 eV": 0.25, "−0.3 to 0 eV": 0.2, "0 to 0.3 eV": 0.25, "0 to 1.5 eV": 0.33}, "shares_at_the_fermi_level_percent": {"Al 3p": 21, "Ca 3d": 12, "Zn 3d": 2, "the rest": 64}, "states_at_the_fermi_level_per_eV_per_atom_of_its_element": {"Ca 3d": 0.27, "Zn 3d": 0.008, "Al 3p": 0.19}}, "ground_state": {"method": "r²SCAN", "program": "our DFT code", "energy_above_hull_meV_per_atom": 32, "magnetic_order": "none"}, "notes_on_the_results": {"notes": ["Within 1.5 eV of the Fermi level the density of states, per eV and atom and averaged over about 0.1 eV, is highest (0.43) at the upper end of that range. Within 1.5 eV of the Fermi level it is lowest (0.18) at −0.25 eV.", "The rest of the states lies in shells that aren't named, such as most elements' outer s, or in no orbital, as between the atoms. At the Fermi level it is so large that the named shells are a poor description. Most metals' empty p shells aren't projected on, so their neighbours' counts and shares take in part of that weight."]}, "run_times": {"this_property": ["Our DFT code, r²SCAN single point with density of states, 2 runs (19 atoms, 6×6×6 k-mesh, 10×10×10 k-mesh for the density of states): 30 s each on 16 vCPUs (AMD EPYC).", "Of these, the runs added for the analysis of the shells (methods run: r²SCAN) used 8.0 vCPU-minutes.", "Of these, the runs added for the analysis of the Fermi level (methods run: r²SCAN) used 8.0 vCPU-minutes.", "A calculation may also rest on runs that weren't added for it."]}}